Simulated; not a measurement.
{"material": "amorphous Al₇₀Sr₃₀ oxide", "family": "amorphous high-κ oxides", "design": {"base": "Al", "second": "Sr", "second_percent": 30, "third": null, "third_percent": 0, "fourth": null, "fourth_percent": 0, "nitrogen": 0}, "nominal_atomic_percent": {"Al": 29.79, "O": 57.45, "Sr": 12.77}, "method": "One cell of this glass, which learned potentials quenched from the melt and DFT then relaxed. One cell's values scatter about the glass's. Springs kept the hot anions from pairing. So fast a quench leaves more disorder than a real glass has, and the composition may really crystallise or unmix. VASP then calculated the cells in r²SCAN+rVV10 at one k-point, without spin. A learned potential proposes how the ions follow a strain or a field, and directions in which it slides are pinned. That can leave one cell's modulus a fifth too high. The moduli are Voigt's averages, an upper bound. Neighbours are counted within 1.32 times the cation's usual distance to its three nearest anions, and their means are over the cations. The mean bond length averages each kind of bond's median. The formation energy is from the elements' crystals and molecules, with no correction. The electrons' responses are plain r²SCAN's. The spectrum is of independent electrons on a finer mesh, with the empty bands raised by HSE06's shift. Tauc's line is fitted where α is 30,000 to 200,000 per cm, and no gap is given where it ends well below the cells' lowest transitions. The index is at 633 nm, from ε∞ in a finite field, with that spectrum's dispersion.", "check_against_measurements": {"summary": "Against measurements on dense films and bulk glasses of oxides and oxynitrides, this method's mean error, and its root-mean-square error in a change, were: density 1% low and 5% (45 cases); Young's modulus 18% low and 21% (29 cases); index 1% high and 3% (34 cases); dielectric constant κ 3% low and 37% (76 cases); Tauc gap 13% low and 23% (31 cases, and 1 with no value). Over amorphous materials of all sorts, they were 1% high and 2% for 50 bond lengths, and 1% high and 13% for 53 coordination numbers. No formation energy or thermal conductivity was compared.", "properties": {"density": {"bar": "met", "least_change_taken_as_resolved": "12%"}, "Young's modulus": {"bar": "missed, with an error in a change of 21% (23% among films), against a bar of 11% and 64% for predicting no change", "least_change_taken_as_resolved": "26%"}, "refractive index": {"bar": "missed, with an error in a change of 4.1% among films, against a bar of 3.5% and 19% for predicting no change", "least_change_taken_as_resolved": "7%"}, "dielectric constant κ": {"bar": "missed, with an error in a change of 37% (45% among films), against a bar of 15% and 90% for predicting no change", "least_change_taken_as_resolved": "57%"}, "Tauc gap": {"bar": "missed, with an error in a change of 23%, against a bar of 9% and 39% for predicting no change", "least_change_taken_as_resolved": "26%"}, "mean bond length": {"bar": "missed, with an error in a change of 2.7% among films, against a bar of 2% and 22% for predicting no change", "least_change_taken_as_resolved": "4%"}, "mean coordination number": {"bar": "missed, with an error in a change of 13% (15% among films), against a bar of 10% and 69% for predicting no change", "least_change_taken_as_resolved": "17%"}}}, "atoms_in_the_cell": {"Al": 30, "O": 57, "Sr": 12}, "density_g_per_cm3": 3.558, "youngs_modulus_gpa": 108.658, "mean_coordination": 5.119, "mean_bond_length_angstrom": 2.099, "formation_energy_ev_per_atom": -3.254, "bulk_modulus_gpa": 86.41, "shear_modulus_gpa": 42.102, "failures": [], "structure_from_the_learned_potential": {"cubic_cell_side_angstrom": 10.965, "positions_angstrom": {"Al": [[7.529, 5.84, 5.735], [3.033, 8.762, 4.862], [5.907, 4.692, 1.531], [3.797, 2.8, 4.977], [7.187, 6.413, 3.127], [2.539, 9.384, 10.284], [10.599, 7.982, 9.183], [0.478, 7.043, 4.148], [7.45, 0.878, 7.077], [4.966, 5.236, 9.349], [5.278, 0.199, 5.674], [5.499, 1.173, 1.378], [0.476, 4.734, 5.804], [9.148, 5.121, 8.514], [5.31, 0.105, 9.053], [0.044, 10.188, 0.407], [1.085, 9.406, 7.471], [1.237, 9.433, 2.624], [2.498, 0.904, 2.865], [5.41, 8.028, 9.861], [4.947, 5.898, 4.636], [5.768, 3.575, 7.015], [2.156, 0.637, 8.866], [2.369, 4.183, 3.299], [10.336, 1.542, 1.763], [2.795, 3.592, 7.919], [9.722, 7.684, 1.892], [7.913, 6.405, 0.109], [9.012, 3.093, 6.81], [9.855, 7.812, 6.147]], "O": [[6.438, 7.026, 4.669], [5.138, 6.814, 8.595], [3.783, 7.089, 5.19], [7.048, 10.827, 5.608], [1.964, 8.688, 6.234], [3.868, 8.26, 10.645], [7.91, 5.082, 4.151], [2.314, 2.394, 3.952], [6.758, 0.268, 2.137], [4.02, 3.089, 6.704], [5.537, 1.055, 10.564], [10.032, 9.307, 10.146], [7.963, 5.27, 9.769], [7.547, 5.363, 1.53], [1.9, 7.949, 3.495], [8.108, 7.809, 2.548], [5.998, 9.456, 9.057], [2.322, 2.323, 8.984], [1.139, 5.017, 4.181], [5.843, 5.055, 6.038], [3.532, 10.581, 9.197], [9.578, 6.97, 0.299], [10.959, 6.431, 5.827], [10.32, 3.424, 5.599], [9.486, 1.537, 3.319], [9.218, 1.259, 6.683], [9.723, 0.527, 0.477], [5.4, 5.849, 2.79], [7.66, 0.703, 8.836], [10.333, 8.529, 4.608], [3.782, 1.188, 1.766], [7.173, 2.621, 6.495], [8.491, 4.865, 6.897], [3.259, 4.833, 9.067], [10.466, 9.308, 2.021], [2.298, 10.35, 3.783], [1.709, 9.139, 0.916], [1.252, 10.927, 10.207], [4.93, 1.563, 4.636], [9.53, 3.343, 8.565], [1.171, 0.185, 7.472], [10.703, 6.476, 2.644], [10.396, 8.769, 7.527], [4.439, 9.713, 5.37], [1.67, 4.431, 6.955], [5.759, 3.808, 8.724], [8.227, 7.364, 6.438], [10.466, 3.171, 1.158], [5.942, 2.947, 1.635], [1.482, 8.472, 9.015], [2.383, 4.605, 1.629], [6.736, 7.67, 10.926], [10.486, 6.248, 8.843], [0.913, 0.625, 2.091], [4.994, 5.139, 0.132], [3.887, 4.383, 4.223], [5.451, 0.701, 7.384]], "Sr": [[9.848, 4.237, 3.2], [2.685, 6.688, 7.45], [10.083, 0.887, 8.947], [7.479, 2.833, 10.161], [0.273, 5.1, 0.15], [7.703, 10.037, 10.884], [7.161, 2.221, 3.833], [3.481, 3.018, 0.076], [3.44, 6.911, 1.595], [6.034, 8.372, 6.698], [8.316, 9.951, 3.636], [0.125, 1.082, 5.185]]}}, "structure_relaxed_by_dft": {"cubic_cell_side_angstrom": 10.898, "positions_angstrom": {"Al": [[7.513, 5.773, 5.686], [3.058, 8.426, 5.125], [5.972, 4.697, 1.552], [3.755, 2.795, 4.821], [7.229, 6.492, 3.086], [2.563, 9.287, 10.298], [10.389, 7.84, 9.456], [0.435, 7.147, 4.287], [7.326, 0.828, 6.966], [5.252, 5.076, 9.258], [5.154, 0.186, 5.571], [5.465, 1.176, 1.486], [0.491, 4.751, 5.838], [8.953, 5.093, 8.418], [5.4, 0.148, 8.994], [10.815, 10.449, 0.468], [1.009, 9.226, 7.623], [1.424, 9.29, 2.645], [2.241, 1.116, 2.602], [5.437, 7.886, 9.703], [4.969, 5.826, 4.613], [5.729, 3.417, 6.9], [2.121, 0.624, 8.889], [2.321, 4.24, 3.239], [10.055, 1.789, 1.607], [2.801, 3.559, 7.851], [9.764, 7.792, 1.768], [7.904, 6.377, 0.078], [9.006, 2.998, 6.75], [9.729, 7.781, 6.294]], "O": [[6.45, 7.006, 4.645], [5.351, 6.635, 8.46], [3.888, 6.915, 5.471], [6.907, 10.631, 5.587], [1.943, 8.463, 6.443], [3.779, 7.958, 10.23], [8.013, 5.162, 4.079], [2.229, 2.488, 3.852], [6.72, 0.272, 2.252], [3.924, 3.063, 6.575], [5.588, 1.0, 10.603], [9.872, 9.347, 10.26], [7.737, 5.254, 9.657], [7.596, 5.412, 1.536], [1.975, 7.973, 3.736], [8.14, 7.915, 2.45], [5.947, 9.368, 8.977], [2.164, 2.354, 8.967], [1.18, 5.106, 4.223], [5.881, 4.87, 5.878], [3.546, 10.578, 9.271], [9.577, 7.014, 0.181], [10.762, 6.397, 5.84], [10.353, 3.366, 5.61], [9.462, 1.641, 3.25], [9.13, 1.149, 6.595], [9.41, 0.698, 0.39], [5.422, 5.878, 2.761], [7.429, 0.635, 8.73], [10.242, 8.61, 4.805], [3.737, 1.252, 1.765], [7.156, 2.526, 6.359], [8.416, 4.727, 6.81], [3.477, 4.67, 9.02], [10.625, 9.383, 1.958], [1.818, 10.667, 3.619], [2.244, 9.028, 1.136], [1.229, 10.756, 10.199], [4.941, 1.593, 4.559], [9.497, 3.304, 8.537], [1.163, 0.079, 7.507], [10.713, 6.725, 2.708], [10.21, 8.724, 7.713], [4.256, 9.66, 5.266], [1.581, 4.535, 7.145], [5.845, 3.563, 8.62], [8.127, 7.237, 6.563], [9.86, 3.355, 0.872], [5.979, 2.952, 1.677], [1.344, 8.33, 9.194], [2.275, 4.48, 1.528], [6.68, 7.61, 10.885], [10.312, 6.151, 8.791], [0.811, 1.139, 1.553], [5.095, 5.064, 0.115], [3.877, 4.396, 4.098], [5.314, 0.717, 7.282]], "Sr": [[9.933, 4.475, 2.974], [2.829, 6.68, 7.838], [9.843, 0.462, 8.744], [7.631, 2.708, 10.25], [0.428, 4.212, 10.144], [7.495, 9.952, 0.109], [7.208, 2.366, 3.823], [3.662, 2.987, 0.031], [3.413, 6.771, 1.385], [6.008, 8.344, 6.63], [8.348, 9.991, 3.716], [0.21, 1.029, 5.134]]}}, "run_times": ["melt and quench on the learned potential PET-MAD-S 1.6 (with VASP's single points, to correct its pressure), 6 runs (99 to 101 atoms): 5,069 to 7,021 s each on 4 vCPUs (AMD EPYC).", "r²SCAN+rVV10 relaxation in VASP, 6 runs (99 to 101 atoms): 254 to 1,043 s each on 16 vCPUs (AMD EPYC).", "r²SCAN response to a field in VASP, 4 runs (101 atoms): 676 to 1,457 s each on 16 vCPUs (AMD EPYC, Intel Xeon).", "r²SCAN+rVV10 force constants in VASP, 4 runs (101 atoms): 558 to 735 s each on 16 vCPUs (AMD EPYC).", "r²SCAN+rVV10 elastic constants in VASP, 6 runs (99 to 101 atoms): 928 to 1,459 s each on 16 vCPUs (AMD EPYC).", "HSE06 levels in VASP, 4 runs (101 atoms): 127 to 290 s each on 16 vCPUs (AMD EPYC).", "r²SCAN optical spectrum in VASP, 4 runs (101 atoms): 569 to 758 s each on 16 vCPUs (AMD EPYC)."]}